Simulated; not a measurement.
{"formula": "ZrNb2C3", "space_group": "Immm", "property": "Bader charges", "method": {"name": "r²SCAN, with Bader's analysis of the density", "program": "our DFT code", "known_error": "In our tests on over 100 crystals, our DFT code's and VASP's mean charges of an element differed by 0.01 e in the median, and by about 0.3 e at most, in perchlorates, where our DFT code's match a calculation with all the electrons."}, "notes": ["A Bader charge is not an oxidation state: in a salt it's usually smaller, and in an alloy it also counts how the atoms share the space.", "Our own script averages the atoms' charges, and gives any maximum of the density on a bond between two like atoms of a non-metal or metalloid to those atoms.", "Electrons between the atoms, as in an electride, count as an atom's unless the density has a maximum there."], "structure": {"cell": {"a": 3.217, "b": 4.556, "c": 9.652}, "sites": [["Zr", "2a", 0, 0, 0], ["Nb", "4i", 0, 0, 0.3347], ["C", "2d", 0.5, 0, 0.5], ["C", "4j", 0.5, 0, 0.1712]], "relaxed_in": "r²SCAN", "starting_structure": "a calculated one from the Alexandria database"}, "values": {"mean_charges_e": {"Zr": 1.98, "Nb": 1.85, "C": -1.89}, "mean_basin_volumes_Å3": {"Zr": 10.8, "Nb": 11.2, "C": 12.5}}, "ground_state": {"method": "r²SCAN", "program": "our DFT code", "energy_above_hull_meV_per_atom": 16, "magnetic_order": "none"}, "run_times": {"this_property": ["Our DFT code, r²SCAN single point with Bader charges (6 atoms, 1,125 k-points): 11 s on 4 vCPUs (AMD EPYC)."]}}